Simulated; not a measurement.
{"formula": "Ti2NbAuN", "space_group": "P4/mmm", "property": "magnetic ground state among collinear orders", "method": {"name": "r²SCAN", "program": "dft", "known_error": "On metals with no moment on V to Ni or in an f shell in our tests, it told rightly whether a magnet has a net moment or is an antiferromagnet in 4 of 7, gave moments to 7 of 18 that have no magnetic order, and made weak magnets' moments several times too large. Its competing phases and elements may have used any of our builds. Put on one zero, their energies agreed within 0.13 meV per atom in nine of ten, but about one magnetic run in fifty ended in another state."}, "notes": ["The moments are spins alone, and a site's is that within a sphere whose radius is about 0.4 of its atom's shortest bond.", "The values with spin–orbit coupling rest on a further run, with no atom moved and the spins started along c. All the others leave it out.", "r²SCAN can give a metal moments that are too large, or that the real one lacks, and can choose the wrong order."], "caution": "Some of these results are doubtful; see the notes after them.", "structure": {"cell": {"a": 4.123, "c": 4.248}, "sites": [["Ti", "2e", 0, 0.5, 0.5], ["Nb", "1a", 0, 0, 0], ["Au", "1c", 0.5, 0.5, 0], ["N", "1b", 0, 0, 0.5]], "relaxed_in": "r²SCAN", "starting_structure": "a calculated one from the Alexandria database"}, "values": {"magnetic_order": "ferrimagnetic", "kind_of_order_is_decided_in_this_method": false, "net_moment_μB_per_formula_unit": 0.32, "magnetisation_T": 0.052, "site_moments_μB": {"Ti": [0.37, -0.3], "Nb": 0.1, "N": [0.02, -0.02]}, "spin_polarisation_at_fermi_level_percent": -5, "with_spin_orbit": {"sizes_of_spin_moments_μB": {"Ti": {"from": 0.28, "to": 0.38}}, "net_spin_moment_μB_per_formula_unit": 0.37}, "without_it_on_the_same_k_points": {"sizes_of_spin_moments_μB": {"Ti": {"from": 0.27, "to": 0.38}}, "net_spin_moment_μB_per_formula_unit": 0.41}, "list_of_orders": [{"order": "the ground state's order (spins opposed in none of the Ti–Ti pairs at 2.92 Å, none of the bridged Ti–Ti pairs at 4.13 Å and all of the Ti–Ti pairs at 4.24 Å)", "energy_meV_per_magnetic_atom": -3.7}, {"order": "parallel spins (0.2 μB on Nb)", "energy_meV_per_magnetic_atom": 0}, {"order": "spins opposed in half of the Ti–Ti pairs at 2.92 Å, none of the bridged Ti–Ti pairs at 4.13 Å and none of the Ti–Ti pairs at 4.24 Å", "energy_meV_per_magnetic_atom": 6.7}]}, "ground_state": {"method": "r²SCAN", "program": "dft", "energy_above_hull_meV_per_atom": 62}, "notes_on_the_results": {"notes": ["By their coarse meshes of k-points, the list's energies can be several meV off.", "The polarisation is averaged over about 0.1 eV, and is negative since it favours the minority spin.", "The magnetic order is undecided, since the lowest states are too close to rank with confidence. One of them has a net moment of 1.4 μB per formula unit, and the values are for another. Spins are parallel out to 4.12 Å, and opposed in all of the Ti–Ti pairs at 4.25 Å and in all at 5.15 Å. The pairs that N bridges at over 140° are Ti–N–Ti at 4.12 Å (180°), all parallel.", "This is the lowest state found from nine collinear starts. The list's distances and energies, per Ti, are from rougher runs with fewer k-points, on the structure relaxed from parallel spins. With the two compared states relaxed and with the full k-points, this state lies 2.2 meV per Ti below parallel spins. The list leaves out further states, from +27 up."]}}